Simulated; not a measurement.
{"film": "hydrogenated amorphous silicon nitride (SiN:H) with 20% H", "guest": "W", "charge": "+1", "method": "Plane-wave PAW DFT in our DFT code, at Γ, in fixed periodic cells with one added atom of the guest. Many starts were proposed by a learned potential, and r²SCAN found every structure here, with a cutoff of 330 eV, coarse grids and a held total spin. Energies are single points at those structures, with a free spin and the program's search for lower electronic states, in r²SCAN, r²SCAN+rVV10 and PBEsol at 570 eV, and in HSE06 and DD-PBE0 at 510 eV. (The cutoffs are smooth, and the program's warnings quote their upper ends, 10% higher.) Another method may prefer another site, spin or path than r²SCAN's. DD-PBE0 is PBE0 with 1/ε∞ of exact exchange, here 0.28. A full shell with a wide gap was tested for a magnetic state only in r²SCAN. There is no spin–orbit coupling, and no thermal or zero-point term. A cell's highest filled and lowest empty Kohn–Sham levels are given where they lie at the guest, shifted for its images, which can put them outside the gap.", "cells": "The film is modelled by 5 periodic cells, with no surface, which were chosen from 12 for a low energy and a wide gap. Each was built from chosen groups, with no dangling bond, by Wooten, Winer and Weaire's bond switching on our own rough springs, at a chosen 2.5 g/cm³, so its chemistry is assumed, and a deposited film has more defects. The learned potential PET-MAD-S 1.6 then relaxed each, with or without a brief anneal, and kept whichever of 40 or more local disturbances lowered it, and r²SCAN+rVV10 relaxed it to zero stress. This record uses 4 of them. Once relaxed, the fourth has one twofold N.", "check_against_measurements": "This has only loose comparisons. r²SCAN's barrier of Cu⁺ is 31% over a tracer's 1.1 eV in a CVD nitride with 16% H (Gupta et al., Appl. Phys. Lett., 1992, where the charge is our assumption). Na⁺'s is nine times a fit to flat-band shifts, whose prefactor is too low for a hop in the bulk. In the method's main check, which it missed, singly charged ions' barriers in SiO₂ and As₂Se₃ were about a quarter too low.", "known_errors": "Cells' barriers scatter by a median 21% of their mean. A missed chain leaves a barrier too high, and a missed site too low. Searched twice as hard from another seed, 11 barriers under 2.8 eV moved by a mean of 7% (37% at worst). Higher ones are usually too high: 11 moved by a mean of 12% (39% at worst), mostly downwards. The RPA, at r²SCAN's structures, differed from 113 full shells' barriers by a mean of 4%, and VASP's r²SCAN from 14 barriers by 1%. In cells four times as large, 9 barriers at charge +1 moved by a mean of 1.4%, and 3 other saddles weren't found again. Real films have rarer and deeper traps, and other defects, than a few small cells do.", "film_alone": {"atoms_in_a_cell": {"Si": 44, "N": 62, "H": 26}, "density_g_per_cm3": 2.55, "r²SCAN_permittivity_at_Γ_as_a_median_of_three_cells": {"static": 6.71, "optical": 3.53}, "gap_at_Γ_eV": {"r²SCAN": 4.3, "r²SCAN+rVV10": 4.19, "PBEsol": 3.71, "HSE06": 5.17, "DD-PBE0": 6.19}, "flaws_summed_over_these_cells": {"N with 4 bonds": 1, "N with 2 bonds": 1}}, "definitions": "A cell's barrier is the highest top on the lowest chain of hops found that takes the guest from its lowest site to a site at least 10 Å away, and counts from the lowest site. The search, in r²SCAN, pulled the guest from the low sites in many directions, ran elastic bands between some of them, converged the saddles that mattered, and relaxed to both sides of each. The other methods were run only at the first site and r²SCAN's one or two highest tops, so they can miss their own highest. It's that atom's own barrier, with no field and no other defect. The charge is the whole cell's, and the barrier has no correction for its images. The film's strain energy is that of its atoms as they stand, with the guest taken away, over the untouched film. Its lasting change compares the last site with the first, each emptied and relaxed. Two of the film's atoms count as bonded up to 0.33 Å over their covalent radii's sum, unless both are Si, Ge, B or P and they share two or more N, O or C neighbours. A bond is listed as broken or made only if their distance also changes by over 0.5 Å, and a metal's contacts with metals, Si or Ge aren't listed.", "this_charge's_mean_energy_over_the_stablest_at_mid-gap_eV": {"r²SCAN": 0.54, "HSE06": 0.39}, "mean_barrier_eV": {"r²SCAN": 4.56, "r²SCAN+rVV10": 4.55, "PBEsol": 4.65, "HSE06": 4.69, "DD-PBE0": 4.71}, "methods_spread_percent_of_r²SCAN's": 4, "methods_agree_on_the_cells'_order": true, "rates": {"about": "log₁₀ of the rate a second of such a move, from each method's mean barrier, with an assumed prefactor of 10¹³ a second, no field, and the film and the charge unchanged. An error of 0.2 eV is 1.5 powers of ten at 400 °C.", "100 °C": {"r²SCAN": -48.6, "r²SCAN+rVV10": -48.5, "PBEsol": -49.8, "HSE06": -50.3, "DD-PBE0": -50.6, "r²SCAN's_slowest_and_fastest_cells": [-63.7, -24.7]}, "400 °C": {"r²SCAN": -21.1, "r²SCAN+rVV10": -21.1, "PBEsol": -21.8, "HSE06": -22.1, "DD-PBE0": -22.3, "r²SCAN's_slowest_and_fastest_cells": [-29.5, -7.9]}}, "by_cell": {"cell 1": {"search": "22 paths that a learned potential proposed, 883 pulls (305 of them drawing together atoms of the film that had lost a bond) and 40 bands met 549 sites and 126 converged saddles, in 42,819 force calls, of which the last 4,415 gained little or nothing. It had gone on from a lower site that was found after it first ended.", "barrier_eV": {"r²SCAN": 2.79, "r²SCAN+rVV10": 2.78, "PBEsol": 3.09, "HSE06": 3.0, "DD-PBE0": 3.01}, "r²SCAN": {"lowest_site": {"film's_bonds_changed": {"broken": {"Si–N": 3}, "made": {"Si–Si": 1, "Si–N": 2}}, "neighbours_Å": "H 1.84, N 1.93, N 2.04, N 2.08, Si 2.40", "guest's_Bader_charge_e": 1.57, "cell's_moment_μB": 1.0, "guest's_Hirshfeld_moment_μB": 0.45, "highest_filled_level": {"over_the_film's_valence_edge_eV": 0.5, "share_on_the_guest": 0.31}, "lowest_empty_level": {"over_the_film's_valence_edge_eV": 1.54, "share_on_the_guest": 0.33}, "film's_strain_energy_eV": 10.07, "atoms_within_3.6_Å_of_the_guest_xyz": "H 0.41 -1.66 0.67; N -0.86 0.24 1.71; N -0.57 -1.17 -1.57; N -0.96 1.74 -0.60; Si 1.99 1.35 0.06; Si 2.01 -0.94 1.17; Si -2.39 1.13 -1.33; Si -0.49 -0.18 -2.98; N -2.94 -0.53 -0.77; H 0.78 0.60 -3.00; N 1.45 -0.55 2.79; Si 0.04 0.35 3.17; Si -2.18 -1.94 -1.53; Si -2.54 0.22 2.18; N 3.32 0.44 0.84; Si -0.63 3.42 -0.13; H 2.65 2.10 -1.05"}, "highest_top": {"distance_from_the_lowest_site_Å": 2.2, "film's_bonds_changed_since_then": {"broken": {"Si–Si": 1, "Si–N": 2, "N–H": 1}, "made": {"Si–N": 2}}, "neighbours_Å": "H 1.67, H 1.78, N 1.96, N 2.58, N 2.65, Si 2.65", "guest's_Bader_charge_e": 1.53, "cell's_moment_μB": 1.0, "guest's_Hirshfeld_moment_μB": 0.92, "lowest_empty_level": {"over_the_film's_valence_edge_eV": 0.89, "share_on_the_guest": 0.52}, "film's_strain_energy_eV": 8.75, "atoms_within_3.6_Å_of_the_guest_xyz": "H -1.01 -0.55 1.22; H 1.66 0.65 -0.06; N -0.64 0.74 -1.70; N 1.17 -1.27 1.92; N -2.14 -1.31 -0.86; Si -0.20 2.63 0.25; Si -2.33 0.24 -1.69; Si 2.42 1.33 1.17; H -2.74 -1.49 -0.06; N -1.02 2.53 1.70; H 0.01 -1.68 -2.87; N -0.10 -2.47 -2.24; N 1.43 1.74 2.55; H -2.13 0.22 2.65; H 1.14 3.22 0.39; N -2.98 1.67 -0.92; H 2.77 -2.04 -0.89; Si -0.47 1.94 -3.00"}, "hops": [{"top_eV": 2.79, "neighbours_at_the_top_Å": "H 1.67, H 1.78, N 1.96, N 2.58, N 2.65, Si 2.65", "next_site_eV": 1.19, "neighbours_there_Å": "H 1.66, H 1.69, N 1.94, Si 2.55, N 2.78, N 2.83", "guest_moves_Å": 3.1, "film's_largest_move_Å": 2.6, "lesser_sites_passed": 3}, {"top_eV": 2.72, "neighbours_at_the_top_Å": "H 1.67, H 1.82, N 1.97, H 2.15, N 2.32", "next_site_eV": 1.39, "neighbours_there_Å": "H 1.65, H 1.68, N 2.00, H 2.04, N 2.10, N 2.39", "guest_moves_Å": 0.7, "film's_largest_move_Å": 2.5, "lesser_sites_passed": 1}, {"top_eV": 2.53, "neighbours_at_the_top_Å": "H 1.68, H 1.69, H 1.91, N 1.99, N 2.13, N 2.37", "next_site_eV": 0.89, "neighbours_there_Å": "H 1.68, N 2.00, N 2.13, H 2.13, N 2.67, N 2.88", "guest_moves_Å": 1.7, "film's_largest_move_Å": 2.0, "lesser_sites_passed": 2}, {"top_eV": 2.41, "neighbours_at_the_top_Å": "H 1.84, N 1.97, N 2.18, N 2.31, Si 2.35, N 2.90", "next_site_eV": 1.53, "neighbours_there_Å": "N 1.92, N 2.23, Si 2.29, N 2.39, N 2.68, N 2.85", "guest_moves_Å": 2.8, "film's_largest_move_Å": 2.6, "lesser_sites_passed": 4}, {"top_eV": 2.34, "neighbours_at_the_top_Å": "N 1.86, N 2.12, Si 2.30", "next_site_eV": 1.44, "neighbours_there_Å": "N 1.88, N 2.04, H 2.07, Si 2.31, N 2.34", "guest_moves_Å": 2.6, "film's_largest_move_Å": 1.1, "lesser_sites_passed": 1}, {"top_eV": 2.28, "top_is": "the highest point of a pull or a band, as no saddle converged", "neighbours_at_the_top_Å": "H 1.72, N 2.19, N 2.33, N 2.36, Si 2.44, Si 2.47", "next_site_eV": 0.95, "neighbours_there_Å": "H 1.68, H 1.69, N 2.40, N 2.43, N 2.45, Si 2.46, Si 2.74, N 2.77", "guest_moves_Å": 2.8, "film's_largest_move_Å": 1.7, "lesser_sites_passed": 1}], "film's_bonds_changed_at_the_end": {"broken": {"Si–H": 2, "Si–Si": 1, "Si–N": 2}, "made": {"Si–N": 3}}, "lasting_change_in_the_film_eV": 0.0}}, "cell 2": {"search": "17 paths that a learned potential proposed, 1368 pulls (504 of them drawing together atoms of the film that had lost a bond) and 39 bands met 813 sites and 95 converged saddles, in 61,025 force calls, of which the last 4,586 gained little or nothing. It had gone on from a lower site that was found after it first ended.", "barrier_eV": {"r²SCAN": 4.37, "r²SCAN+rVV10": 4.35, "PBEsol": 4.45, "HSE06": 4.35, "DD-PBE0": 4.34}, "r²SCAN": {"lowest_site": {"film's_bonds_changed": {"broken": {"Si–H": 1, "Si–N": 1, "N–H": 1}, "made": {"Si–N": 1, "Si–H": 1}}, "neighbours_Å": "H 1.68, H 1.73, N 1.95, N 2.21, N 2.22, N 2.42", "guest's_Bader_charge_e": 1.63, "cell's_moment_μB": 1.0, "guest's_Hirshfeld_moment_μB": 0.74, "highest_filled_level": {"over_the_film's_valence_edge_eV": 0.36, "share_on_the_guest": 0.52}, "lowest_empty_level": {"over_the_film's_valence_edge_eV": 1.67, "share_on_the_guest": 0.47}, "film's_strain_energy_eV": 7.78, "atoms_within_3.6_Å_of_the_guest_xyz": "H -0.54 -1.11 1.14; H 0.34 0.09 -1.69; N -0.24 1.29 1.45; N -2.16 0.04 -0.46; N 1.84 1.21 -0.29; N 0.17 -2.06 -1.25; Si 1.52 -1.06 1.68; Si 1.00 2.29 0.84; H -2.53 0.77 0.15; Si 1.82 -2.46 -0.71; Si 0.55 0.86 -2.98; Si -2.27 0.53 -2.26; Si 3.26 0.16 -0.16; N 0.42 3.21 -0.49; Si -2.91 -1.53 0.16; N 1.69 -2.68 0.98; Si -0.20 -1.70 -2.97; N 3.02 -0.03 1.63; N -1.84 -2.90 0.42; N -0.99 1.54 -2.97; Si -1.29 1.75 2.73; N -1.78 -1.00 -2.84; N 3.11 -1.35 -1.01"}, "highest_top": {"distance_from_the_lowest_site_Å": 4.6, "film's_bonds_changed_since_then": {"broken": {"Si–N": 1, "Si–H": 1}, "made": {"Si–H": 2, "Si–N": 1, "N–H": 1}}, "neighbours_Å": "N 1.91, N 2.05, N 2.14, N 2.25", "guest's_Bader_charge_e": 1.63, "cell's_moment_μB": 3.0, "guest's_Hirshfeld_moment_μB": 2.36, "highest_filled_level": {"over_the_film's_valence_edge_eV": 0.87, "share_on_the_guest": 0.33}, "lowest_empty_level": {"over_the_film's_valence_edge_eV": 2.02, "share_on_the_guest": 0.58}, "film's_strain_energy_eV": 8.35, "atoms_within_3.6_Å_of_the_guest_xyz": "N -1.69 0.88 0.18; N -0.91 -1.38 -1.22; N 1.46 -0.60 -1.44; N 1.71 0.91 1.15; H -2.47 0.35 0.58; H 1.23 1.36 1.94; H -2.16 -0.94 -1.33; Si 0.18 -1.32 -2.57; Si -2.08 1.81 -1.23; Si -2.28 -2.24 -0.37; Si 2.26 0.85 -2.18; N 2.60 -1.86 0.91; Si 2.67 -0.39 1.95; Si 2.66 -1.83 -0.85; H -0.80 0.15 3.31; Si 2.54 2.29 0.35; N -0.92 3.09 -1.45; N -1.67 -2.94 1.09"}, "hops": [{"top_eV": 2.68, "top_is": "the highest point of a pull or a band, as no saddle converged", "neighbours_at_the_top_Å": "N 1.91, N 2.06, N 2.18, Si 2.39, Si 2.51, N 2.66, N 2.92", "next_site_eV": 0.51, "neighbours_there_Å": "N 1.97, N 1.97, N 2.22, Si 2.47, Si 2.51", "guest_moves_Å": 0.7, "film's_largest_move_Å": 5.5, "lesser_sites_passed": 8}, {"top_eV": 3.67, "top_is": "the highest point of a pull or a band, as no saddle converged", "neighbours_at_the_top_Å": "N 1.76, N 2.26, N 2.34, N 2.42, Si 2.55, N 2.91", "next_site_eV": 0.45, "neighbours_there_Å": "H 1.70, N 1.92, N 2.08, N 2.19, N 2.32, Si 2.37", "guest_moves_Å": 3.9, "film's_largest_move_Å": 2.9, "lesser_sites_passed": 9}, {"top_eV": 4.37, "neighbours_at_the_top_Å": "N 1.91, N 2.05, N 2.14, N 2.25", "next_site_eV": 1.44, "neighbours_there_Å": "N 1.98, N 2.17, N 2.28, N 2.35, Si 2.51", "guest_moves_Å": 0.4, "film's_largest_move_Å": 4.0, "lesser_sites_passed": 2}, {"top_eV": 3.71, "top_is": "the highest point of a pull or a band, as no saddle converged", "neighbours_at_the_top_Å": "H 1.80, N 2.11, N 2.12, Si 2.47", "next_site_eV": 1.26, "neighbours_there_Å": "H 1.68, H 1.93, N 1.96, N 2.00, N 2.40, H 2.42, Si 2.43", "guest_moves_Å": 5.2, "film's_largest_move_Å": 2.1, "lesser_sites_passed": 8}, {"top_eV": 4.13, "neighbours_at_the_top_Å": "H 1.75, H 1.89, N 2.39, Si 2.40, N 2.67, N 2.72", "next_site_eV": 1.21, "neighbours_there_Å": "H 1.66, N 1.72, H 2.23, N 2.39, Si 2.45, N 2.56", "guest_moves_Å": 2.2, "film's_largest_move_Å": 2.2, "lesser_sites_passed": 2}, {"top_eV": 4.02, "top_is": "the highest point of a pull or a band, as no saddle converged", "neighbours_at_the_top_Å": "N 2.33, N 2.40, N 2.42, N 2.44, Si 2.48, H 2.53, Si 2.56, N 2.74", "next_site_eV": 1.72, "neighbours_there_Å": "H 1.75, N 2.06, N 2.17, N 2.19, N 2.25, Si 2.46, N 2.59", "guest_moves_Å": 8.0, "film's_largest_move_Å": 3.5, "lesser_sites_passed": 19}], "film's_bonds_changed_at_the_end": {"broken": {"Si–H": 3, "Si–N": 1, "N–H": 1}, "made": {"Si–H": 3, "Si–N": 1, "N–H": 1}}, "lasting_change_in_the_film_eV": -0.44}}, "cell 3": {"search": "11 paths that a learned potential proposed, 1296 pulls (571 of them drawing together atoms of the film that had lost a bond) and 50 bands met 872 sites and 108 converged saddles, in 68,114 force calls, of which the last 15,001 gained little or nothing. It had gone on from a lower site that was found after it first ended.", "barrier_eV": {"r²SCAN": 5.39, "r²SCAN+rVV10": 5.42, "PBEsol": 5.24, "HSE06": 5.44, "DD-PBE0": 5.47}, "r²SCAN": {"lowest_site": {"film's_bonds_changed": {"broken": {"Si–N": 3, "Si–H": 2, "N–H": 3}, "made": {"Si–N": 3, "Si–H": 3, "N–H": 2}}, "neighbours_Å": "H 1.69, N 1.96, N 2.09, N 2.19, N 2.30, N 2.41", "guest's_Bader_charge_e": 1.72, "cell's_moment_μB": 1.0, "guest's_Hirshfeld_moment_μB": 0.76, "lowest_empty_level": {"over_the_film's_valence_edge_eV": 1.53, "share_on_the_guest": 0.58}, "film's_strain_energy_eV": 6.37, "atoms_within_3.6_Å_of_the_guest_xyz": "H 0.76 -1.50 0.11; N -0.55 1.22 1.44; N -1.58 -1.23 -0.62; N 2.10 0.60 -0.08; N -1.44 1.50 -0.97; N -0.03 -0.05 -2.41; Si 0.70 -1.19 2.01; H 2.09 1.17 0.78; H -2.12 -1.73 0.12; Si -1.07 2.55 0.49; Si -2.61 0.15 -1.25; Si -0.35 1.64 -2.38; H 0.67 -2.64 -1.37; H 0.79 -0.33 -2.95; Si -0.79 -2.66 -1.47; Si 0.28 1.37 2.95; Si 3.21 -0.78 0.38; N 2.44 -1.43 1.78; Si 2.46 1.91 -1.33; N 1.00 2.61 -2.02; N 0.63 -0.20 3.44; N -0.39 -2.46 2.49"}, "highest_top": {"distance_from_the_lowest_site_Å": 2.2, "film's_bonds_changed_since_then": {"broken": {"Si–N": 1}}, "neighbours_Å": "N 1.99, N 2.03, N 2.10, N 2.17, N 2.24, Si 2.33", "guest's_Bader_charge_e": 1.39, "cell's_moment_μB": 1.0, "guest's_Hirshfeld_moment_μB": 0.67, "lowest_empty_level": {"over_the_film's_valence_edge_eV": 1.3, "share_on_the_guest": 0.47}, "film's_strain_energy_eV": 7.76, "atoms_within_3.6_Å_of_the_guest_xyz": "N -1.55 -0.42 1.16; N -0.09 2.02 -0.17; N 0.84 0.42 1.89; N 1.77 -1.16 -0.50; N 0.20 0.43 -2.19; Si -2.31 0.23 -0.22; H 2.31 -0.65 0.21; Si 1.47 1.92 0.44; H -0.44 -2.48 0.30; Si -0.56 -0.52 2.55; Si 1.93 -0.05 -1.92; N 2.42 1.30 -0.91; Si -0.29 2.19 -1.87; Si -1.21 -0.49 -2.75; N -2.57 -0.61 -1.66; H -2.90 1.52 -0.01; H -1.93 -2.91 -0.34; Si -0.03 -3.19 1.55"}, "hops": [{"top_eV": 2.47, "neighbours_at_the_top_Å": "H 1.65, H 1.68, N 2.11, N 2.19, N 2.22, Si 2.41, N 2.43", "next_site_eV": 0.05, "neighbours_there_Å": "H 1.69, N 1.97, N 2.09, N 2.19, N 2.29, N 2.40", "guest_moves_Å": 0.0, "film's_largest_move_Å": 0.9, "lesser_sites_passed": 8}, {"top_eV": 5.39, "neighbours_at_the_top_Å": "N 1.99, N 2.03, N 2.10, N 2.17, N 2.24, Si 2.33", "next_site_eV": 1.95, "neighbours_there_Å": "N 1.93, N 1.98, N 2.25, N 2.26, N 2.41", "guest_moves_Å": 4.3, "film's_largest_move_Å": 2.0, "lesser_sites_passed": 4}, {"top_eV": 4.08, "neighbours_at_the_top_Å": "N 1.93, N 2.08, N 2.25, N 2.25, N 2.37", "next_site_eV": 1.18, "neighbours_there_Å": "H 1.71, H 1.72, N 1.91, N 2.10, N 2.47", "guest_moves_Å": 4.3, "film's_largest_move_Å": 4.1, "lesser_sites_passed": 3}, {"top_eV": 3.71, "top_is": "the highest point of a pull or a band, as no saddle converged", "neighbours_at_the_top_Å": "H 1.72, H 1.72, H 2.00, N 2.10, N 2.15", "next_site_eV": 1.83, "neighbours_there_Å": "H 1.69, H 2.06, N 2.12, N 2.12, N 2.22, N 2.81", "guest_moves_Å": 2.0, "film's_largest_move_Å": 2.2, "lesser_sites_passed": 1}, {"top_eV": 5.04, "top_is": "the highest point of a pull or a band, as no saddle converged", "neighbours_at_the_top_Å": "H 1.63, N 2.02, N 2.35, N 2.40, N 2.43, N 2.46, Si 2.53", "next_site_eV": 2.55, "neighbours_there_Å": "H 1.66, H 1.67, N 2.18, N 2.22, N 2.31, N 2.40, H 2.42", "guest_moves_Å": 3.8, "film's_largest_move_Å": 3.6, "lesser_sites_passed": 2}, {"top_eV": 4.75, "neighbours_at_the_top_Å": "H 1.62, H 1.67, N 2.29, N 2.29, N 2.51, N 2.76", "next_site_eV": 3.14, "neighbours_there_Å": "H 1.66, H 1.69, H 1.84, N 2.22, N 2.25, N 2.39, N 2.55", "guest_moves_Å": 2.0, "film's_largest_move_Å": 1.9, "lesser_sites_passed": 1}], "film's_bonds_changed_at_the_end": {"broken": {"Si–H": 2, "N–H": 1}, "made": {"N–H": 1}}, "lasting_change_in_the_film_eV": -1.06}}, "cell 4": {"search": "11 paths that a learned potential proposed, 865 pulls (333 of them drawing together atoms of the film that had lost a bond) and 25 bands met 515 sites and 83 converged saddles, in 43,971 force calls, of which the last 7,543 gained little or nothing. It had gone on from a lower site that was found after it first ended.", "barrier_eV": {"r²SCAN": 5.68, "r²SCAN+rVV10": 5.63, "PBEsol": 5.83, "HSE06": 5.99, "DD-PBE0": 6.02}, "r²SCAN": {"lowest_site": {"film's_bonds_changed": {"broken": {"Si–N": 3, "Si–H": 2, "N–H": 1}, "made": {"Si–N": 2, "Si–H": 1, "N–H": 1}}, "neighbours_Å": "H 1.71, N 1.99, N 2.29, N 2.32, N 2.37, Si 2.56, Si 2.68", "guest's_Bader_charge_e": 1.37, "cell's_moment_μB": 1.0, "guest's_Hirshfeld_moment_μB": 0.79, "highest_filled_level": {"over_the_film's_valence_edge_eV": 0.02, "share_on_the_guest": 0.45}, "lowest_empty_level": {"over_the_film's_valence_edge_eV": 1.79, "share_on_the_guest": 0.55}, "film's_strain_energy_eV": 5.74, "atoms_within_3.6_Å_of_the_guest_xyz": "H -0.70 -0.70 -1.39; N 1.24 1.52 0.30; N 0.29 0.39 2.23; N 0.52 -2.01 1.05; N -1.79 -1.25 0.90; Si 1.72 -0.93 -1.65; Si -0.40 1.68 -2.05; H -2.57 -1.18 0.24; H 1.40 -2.42 0.80; Si 1.76 1.34 1.91; Si 0.62 -1.24 2.63; Si -1.00 -2.81 0.70; Si 1.27 3.07 -0.29; N 3.17 -0.09 -1.21; N -0.18 3.21 -1.17; H -1.81 1.71 -2.55; N 1.87 -2.73 -1.41"}, "highest_top": {"distance_from_the_lowest_site_Å": 5.6, "film's_bonds_changed_since_then": {"broken": {"Si–N": 3, "Si–H": 2, "N–H": 1}, "made": {"Si–N": 4, "Si–H": 2, "N–H": 1}}, "neighbours_Å": "H 1.72, N 1.94, N 2.22, Si 2.46, N 2.76", "guest's_Bader_charge_e": 1.46, "cell's_moment_μB": 3.0, "guest's_Hirshfeld_moment_μB": 1.81, "highest_filled_level": {"over_the_film's_valence_edge_eV": 0.39, "share_on_the_guest": 0.5}, "film's_strain_energy_eV": 8.4, "atoms_within_3.6_Å_of_the_guest_xyz": "H -0.88 -0.36 1.43; N 1.33 1.37 -0.30; N 0.23 -2.19 0.25; H -0.65 -2.12 0.78; Si 0.02 -1.88 -1.58; H 1.17 2.31 0.04; N -1.41 2.09 -1.10; H -1.17 1.28 2.18; N -0.69 2.11 1.84; Si 2.46 1.17 -1.59; N -3.12 -0.11 -0.89; Si -1.43 2.88 0.51; N 2.88 -0.51 -1.52; N -1.59 -2.54 -1.87"}, "hops": [{"top_eV": 3.12, "neighbours_at_the_top_Å": "N 2.02, N 2.14, N 2.21, N 2.28, Si 2.56", "next_site_eV": 1.2, "neighbours_there_Å": "H 1.72, N 1.92, N 2.28, N 2.30, N 2.45, Si 2.56, Si 2.57", "guest_moves_Å": 0.2, "film's_largest_move_Å": 3.1, "lesser_sites_passed": 7}, {"top_eV": 3.7, "neighbours_at_the_top_Å": "H 1.75, H 1.84, N 2.19, N 2.23, N 2.25, Si 2.68", "next_site_eV": 1.2, "neighbours_there_Å": "H 1.72, N 1.92, N 2.28, N 2.30, N 2.45, Si 2.56, Si 2.57", "guest_moves_Å": 0.0, "film's_largest_move_Å": 4.5, "lesser_sites_passed": 8}, {"top_eV": 5.33, "top_is": "the highest point of a pull or a band, as no saddle converged", "neighbours_at_the_top_Å": "N 1.92, N 2.13, N 2.25, Si 2.38, N 2.50, H 2.52, N 2.88", "next_site_eV": 3.13, "neighbours_there_Å": "H 1.70, N 2.12, N 2.20, N 2.23, H 2.27, N 2.37, Si 2.47, Si 2.54", "guest_moves_Å": 3.8, "film's_largest_move_Å": 2.9, "lesser_sites_passed": 3}, {"top_eV": 5.68, "top_is": "the highest point of a pull or a band, as no saddle converged", "neighbours_at_the_top_Å": "H 1.72, N 1.94, N 2.22, Si 2.46, N 2.76", "next_site_eV": 3.96, "neighbours_there_Å": "H 1.70, N 1.98, N 2.13, N 2.14, N 2.32, Si 2.43, N 2.43, Si 2.55", "guest_moves_Å": 4.4, "film's_largest_move_Å": 4.5, "lesser_sites_passed": 5}, {"top_eV": 5.49, "top_is": "the highest point of a pull or a band, as no saddle converged", "neighbours_at_the_top_Å": "H 1.75, N 2.06, N 2.20, N 2.30, Si 2.42, N 2.43, N 2.64", "next_site_eV": 3.79, "neighbours_there_Å": "H 1.69, N 1.95, N 2.01, N 2.11, Si 2.52", "guest_moves_Å": 1.7, "film's_largest_move_Å": 0.9}, {"top_eV": 5.5, "neighbours_at_the_top_Å": "H 1.69, H 1.88, N 2.14, N 2.26, N 2.31, N 2.32", "next_site_eV": 5.11, "neighbours_there_Å": "H 1.67, H 1.71, N 2.18, N 2.19, N 2.25, N 2.80, N 2.89", "guest_moves_Å": 2.8, "film's_largest_move_Å": 3.5, "lesser_sites_passed": 4}], "film's_bonds_changed_at_the_end": {"broken": {"Si–H": 3, "Si–N": 2, "N–H": 1}, "made": {"Si–N": 3, "Si–H": 2, "Si–Si": 1, "N–H": 1}}, "lasting_change_in_the_film_eV": 0.88}}}, "doubts": ["Some of these results are doubtful; see the notes after them."], "notes_on_the_results": {"doubts": ["At the highest top in cell 2, the state in r²SCAN, r²SCAN+rVV10, PBEsol, HSE06 and DD-PBE0 has a moment of about 3 μB, but the structure was found with 1.", "In the single step over the highest top in cell 2, one of the film's atoms moves 2.4 Å, and the guest only 0.2 Å. That may be what frees the guest, or a lower chain may avoid it.", "At the highest top in cell 4, in r²SCAN, r²SCAN+rVV10, PBEsol, HSE06 and DD-PBE0, much of the spin lies in the film, away from the guest.", "At the highest top in cell 4, the state in r²SCAN, r²SCAN+rVV10, PBEsol, HSE06 and DD-PBE0 has a moment of about 3 μB, but the structure was found with 1.", "The highest top in cell 4 is the highest point of a pull or a band, as no saddle converged, so it's rough.", "In cell 4 the guest leaves the film damaged, so a lower way probably exists, which may be a collective one."]}, "run_times": ["further relaxations at one charge, in r²SCAN at the searches' cutoff, in our DFT code, 4 runs (133 atoms): 132 to 178 s each on one H100.", "a stretch of the search for hops, in r²SCAN at the searches' cutoff, in our DFT code, 24 runs (133 atoms): 348 to 4,264 s each on one H100.", "searches for saddles and their ends with a learned potential, and not DFT, 16 runs (133 atoms): 676 to 1,049 s each on one shared H100.", "saddles from proposed paths, in r²SCAN at the searches' cutoff, in our DFT code, 8 runs (133 atoms): 233 to 687 s each on one H100.", "bands that could complete a lower chain, in r²SCAN at the searches' cutoff, in our DFT code, 8 runs (133 atoms): 75 to 167 s each on one H100.", "relaxations of the film with the guest taken out, in r²SCAN at the searches' cutoff, in our DFT code, 8 runs (132 atoms): 217 to 519 s each on 4 vCPUs (AMD EPYC 9755).", "single points in r²SCAN, with the search for lower states, in our DFT code, 18 runs (132 to 133 atoms): 74 to 839 s each on 8 vCPUs (AMD EPYC 9755).", "single points in r²SCAN, then r²SCAN+rVV10, then PBEsol, with the search for lower states, in our DFT code, 10 runs (133 atoms): 171 to 404 s each on 8 vCPUs (AMD EPYC 9755).", "single points in HSE06, then DD-PBE0, with the search for lower states, in our DFT code, 10 runs (133 atoms): 22 to 49 s each on one H100."]}